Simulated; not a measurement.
{"series": "on bare monoclinic ZrO₂(-111): SiH₂L₂ dissociates at its bond to L", "what_changes": "the ligand L", "about": "These values are gathered from the members' own records, and the series may have further members that aren't given here. A pair of members is compared in the methods that have both. The methods disagree on it if two put it in opposite orders, each by more than any stated margin, and it's otherwise too close to tell if one is within that margin. Signs are counted likewise. A percentage is null where the mean size is within the margin. Agreement between methods doesn't show that they're right.", "quantities": [{"quantity": "the adsorption energy, in eV", "methods_and_checks": ["Plane-wave PAW DFT on slabs in VASP 6.6.1, with no zero-point terms. A learned potential proposed the structures, r²SCAN+rVV10 converged them, and any other method is a single point on those. This sort of step missed our check against measurements. Against 2 measured activation energies of water's and methanol's sticking on Si(001), with zero-point terms added, r²SCAN+rVV10 was off by 0.45 eV on average (123% of their mean size), and too low in each. On the same structures the error was 0.27 eV (74%) in HSE06-D3(BJ), 0.33 eV (92%) in rev-vdW-DF2, 0.15 eV (40%) in RPBE. An apparent activation energy of sticking is only a rough measure of the saddle's energy from the gas. No precursor was checked. These checks, and any counts of repeated searches, are from calculations in our DFT code, another code. On our DFT code's structures for 81 cases, VASP's barriers and energies differed from that code's by a mean 0.016 eV in r²SCAN+rVV10 (1.4% of their mean size), by 0.009 eV or less in HSE06-D3(BJ) and RPBE (under 1%), and by 0.031 eV in rev-vdW-DF2 (3%). In the 38 quickest of 64 cases that were repeated whole, r²SCAN+rVV10's values differed by a median 0.013 eV (1%). But three of those searches ended with another path or site, and had values up to fourfold, or 1.5 eV, apart. RPBE has no dispersion term, so can put a state that dispersion binds, as it does a large adsorbed molecule, far too high. The methods' agreement is therefore also counted without it."], "members": [{"member": "Cl", "note": "Its own record lists a doubt. A deeper minimum, in which a bond had already parted, isn't counted.", "r²SCAN+rVV10": -1.5, "HSE06-D3(BJ)": -1.74, "rev-vdW-DF2": -1.25, "RPBE": -0.01}, {"member": "NEt₂", "note": "Its own record lists a doubt. Its adsorbed state lies past the path's highest saddle, and isn't the one in which the gas first binds. ", "r²SCAN+rVV10": -1.84, "HSE06-D3(BJ)": -2.08, "rev-vdW-DF2": -1.45, "RPBE": 1.15}], "agreement": {"margin": 0.03, "all methods but RPBE": {"on_each_member's_sign": {"agree": 2, "disagree": 0}, "on_each_pair's_order": {"agree": 1, "disagree": 0}}, "all methods": {"on_each_member's_sign": {"agree": 0, "disagree": 1, "too_close_to_tell": 1}, "on_each_pair's_order": {"agree": 0, "disagree": 1}}, "HSE06-D3(BJ) against r²SCAN+rVV10": {"on_each_member's_sign": {"agree": 2, "disagree": 0}, "on_each_pair's_order": {"agree": 1, "disagree": 0}, "mean_difference": -0.24, "mean_absolute_difference_as_percent_of_the_mean_size": 14.4, "mean_absolute_difference_in_changes_between_members_as_percent_of_their_mean_size": 0.0}, "rev-vdW-DF2 against r²SCAN+rVV10": {"on_each_member's_sign": {"agree": 2, "disagree": 0}, "on_each_pair's_order": {"agree": 1, "disagree": 0}, "mean_difference": 0.32, "mean_absolute_difference_as_percent_of_the_mean_size": 19.2, "mean_absolute_difference_in_changes_between_members_as_percent_of_their_mean_size": 41.2}, "RPBE against r²SCAN+rVV10": {"on_each_member's_sign": {"agree": 0, "disagree": 1, "too_close_to_tell": 1}, "on_each_pair's_order": {"agree": 0, "disagree": 1}, "mean_difference": 2.24, "mean_absolute_difference_as_percent_of_the_mean_size": 134.1, "mean_absolute_difference_in_changes_between_members_as_percent_of_their_mean_size": 441.2}}}, {"quantity": "the reaction energy, in eV", "methods_and_checks": ["Plane-wave PAW DFT on slabs in VASP 6.6.1, with no zero-point terms. A learned potential proposed the structures, r²SCAN+rVV10 converged them, and any other method is a single point on those. This sort of step missed our check against measurements. Against 2 measured activation energies of water's and methanol's sticking on Si(001), with zero-point terms added, r²SCAN+rVV10 was off by 0.45 eV on average (123% of their mean size), and too low in each. On the same structures the error was 0.27 eV (74%) in HSE06-D3(BJ), 0.33 eV (92%) in rev-vdW-DF2, 0.15 eV (40%) in RPBE. An apparent activation energy of sticking is only a rough measure of the saddle's energy from the gas. No precursor was checked. These checks, and any counts of repeated searches, are from calculations in our DFT code, another code. On our DFT code's structures for 81 cases, VASP's barriers and energies differed from that code's by a mean 0.016 eV in r²SCAN+rVV10 (1.4% of their mean size), by 0.009 eV or less in HSE06-D3(BJ) and RPBE (under 1%), and by 0.031 eV in rev-vdW-DF2 (3%). In the 38 quickest of 64 cases that were repeated whole, r²SCAN+rVV10's values differed by a median 0.013 eV (1%). But three of those searches ended with another path or site, and had values up to fourfold, or 1.5 eV, apart. RPBE has no dispersion term, so can put a state that dispersion binds, as it does a large adsorbed molecule, far too high. The methods' agreement is therefore also counted without it."], "members": [{"member": "Cl", "note": "Its own record lists a doubt. A deeper minimum, in which a bond had already parted, isn't counted.", "r²SCAN+rVV10": -2.62, "HSE06-D3(BJ)": -2.78, "rev-vdW-DF2": -2.32, "RPBE": -0.95}, {"member": "NEt₂", "note": "Its own record lists a doubt. ", "r²SCAN+rVV10": -2.28, "HSE06-D3(BJ)": -2.54, "rev-vdW-DF2": -1.96, "RPBE": 0.19}], "agreement": {"margin": 0.03, "all methods but RPBE": {"on_each_member's_sign": {"agree": 2, "disagree": 0}, "on_each_pair's_order": {"agree": 1, "disagree": 0}}, "all methods": {"on_each_member's_sign": {"agree": 1, "disagree": 1}, "on_each_pair's_order": {"agree": 1, "disagree": 0}}, "HSE06-D3(BJ) against r²SCAN+rVV10": {"on_each_member's_sign": {"agree": 2, "disagree": 0}, "on_each_pair's_order": {"agree": 1, "disagree": 0}, "mean_difference": -0.21, "mean_absolute_difference_as_percent_of_the_mean_size": 8.6, "mean_absolute_difference_in_changes_between_members_as_percent_of_their_mean_size": 29.4}, "rev-vdW-DF2 against r²SCAN+rVV10": {"on_each_member's_sign": {"agree": 2, "disagree": 0}, "on_each_pair's_order": {"agree": 1, "disagree": 0}, "mean_difference": 0.31, "mean_absolute_difference_as_percent_of_the_mean_size": 12.7, "mean_absolute_difference_in_changes_between_members_as_percent_of_their_mean_size": 5.9}, "RPBE against r²SCAN+rVV10": {"on_each_member's_sign": {"agree": 1, "disagree": 1}, "on_each_pair's_order": {"agree": 1, "disagree": 0}, "mean_difference": 2.07, "mean_absolute_difference_as_percent_of_the_mean_size": 84.5, "mean_absolute_difference_in_changes_between_members_as_percent_of_their_mean_size": 235.3}}}]}